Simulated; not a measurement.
{"formula": "Ag2HgSiS4", "space_group": "Pmn2_1", "property": "point defect", "of": {"defect": "S on Hg's site"}, "method": {"name": "r²SCAN supercell at one k-point, searched from several starting structures in PBEsol, corrected for its size, and set against HSE06's band edges", "program": "VASP 6.6.1, with our DFT code for the band edges and the permittivity, and pydefect 0.10.1 for the correction"}, "notes": ["Charges from +4 to 0 were calculated, in a supercell of 48 atoms whose images lie 9.7 Å apart. There, at one mean-value k-point, away from Γ, VASP relaxed 15 defect structures with PBEsol, and then, with r²SCAN, the best at each charge that the defect held. A relaxation stops, often at its first step in the second functional, once it is predicted to gain under 4 meV more in the first or 8 meV in the second, and that gain is counted. One that runs out of steps may have up to 50 meV left. The size correction (after Kumagai and Oba) uses a static permittivity of 9.7 to 16.7 by axis.", "The remaining notes are on the crystal's structure and ground state.", "r²SCAN puts Cu's and Ag's filled d levels too high, so such a compound's gap is typically 0.6 to 1.1 eV too narrow, and can close."], "caution": "Some of these results are doubtful; see the notes after them.", "structure": {"cell": {"a": 7.665, "b": 7.04, "c": 6.636}, "sites": [["Ag", "4b", 0.2412, 0.1707, 0], ["Hg", "2a", 0, 0.3673, 0.4858], ["Si", "2a", 0, 0.6756, 0.9825], ["S", "2a", 0, 0.3913, 0.8726], ["S", "2a", 0, 0.6852, 0.3037], ["S", "4b", 0.2252, 0.827, 0.8778]], "relaxed_in": "r²SCAN", "starting_structure": "a guess, made by putting other elements into another crystal's structure, and relaxing or resizing it with learned potentials"}, "values": {"host_band_gap_eV": 1.65, "stable_charges": [0], "further_charges_may_be_stable": true, "transition_levels": [], "formation_energy_with_fermi_level_at_valence_band_top_eV": {"+2": 1.59, "+1": 1.58, "0": 1.33}, "formation_energy_with_fermi_level_in_mid_gap_eV": 1.33, "growth_for_these_energies": {"favours_the_defect": "most", "chemical_potentials_from_elements_at_0_K_eV": {"S": 0.0, "Hg": -0.57}, "in_equilibrium_with": ["elemental S", "solid SiS₂ from the Materials Project", "solid Ag₁₀Si₃S₁₁ from the Materials Project"]}, "opposite_growth": {"chemical_potentials_from_elements_at_0_K_eV": {"S": -0.56, "Hg": 0.0}, "in_equilibrium_with": ["elemental Ag", "elemental Hg", "solid SiS₂ from the Materials Project"], "adds_to_formation_energy_eV": 1.14}}, "ground_state": {"method": "r²SCAN", "program": "our DFT code", "energy_above_hull_meV_per_atom": 0, "magnetic_order": "none"}, "notes_on_the_results": {"notes": ["Aligned by the mean electrostatic potential, HSE06's valence-band top lies 0.50 eV below r²SCAN's, and its conduction-band bottom 0.23 eV above r²SCAN's, whose gap is 0.93 eV with the supercell's settings. These values leave out spin–orbit coupling, which hardly changes the ground state's gap. Unless it is said below, a deep level stays put while those edges move, so its depth changes by that edge's shift.", "The defect is neutral at every Fermi level, with no level in the gap. No positive state was found to be stable in the gap (though the crossing (+1/0) lies only 0.25 eV inside the valence band).", "At a charge of 0, it has 2 S at 2.08 Å, where Hg had 4 S at 2.54 to 2.61 Å (of which 2 S are now 3.13 to 3.28 Å away), and lies 0.9 Å off the site.", "At a charge of +2 it or the atoms near it can rearrange, but the best such structure that was found misses being stable by 0.25 eV where it comes nearest: it has 3 S at 1.97 to 2.76 Å, where Hg had 4 S at 2.54 to 2.61 Å (of which 1 S is now 2.84 Å away).", "No run was made at a negative charge, since the search stops where PBEsol shows no level of the defect's own for more electrons, so such a state isn't ruled out. Not every starting structure settled in the search for a distortion that traps an electron at a charge of +2, so a lower state at a charge of +1 may have been missed.", "The charge +1 would be stable if its energy weren't taken to move with the valence-band top from r²SCAN to HSE06. In our runs HSE06 gave about two thirds of such defects a positive charge, so any level near that band may be wrong, and +1 may be stable.", "At a charge of +1, where it isn't stable, the last carriers may be the band's own, which only so small a cell holds near the defect. Only the nearest neighbours are listed, so longer bonds may be left out."], "on_the_method": {"known_error": "This sort of defect wasn't checked systematically, but donors' levels deeper than 0.1 eV were 0.4 eV from measured ones on average, and anion vacancies' 0.6 eV; formation energies were 0.5 eV off for Schottky and Frenkel pairs, nearly all in halides, and a like calculation of neutral oxygen vacancies was 0.8 eV off."}}, "run_times": {"this_property": ["Our DFT code, r²SCAN single point (16 atoms, 36 k-points): 14 s on 4 vCPUs (AMD EPYC).", "Our DFT code, HSE06 single point (16 atoms, 54 k-points): 2.8 min on 16 vCPUs (AMD EPYC).", "Our DFT code, r²SCAN single point with band energies (16 atoms, 54 k-points, bands at 4 k-points): 20 s on 4 vCPUs (AMD EPYC).", "Our DFT code, r²SCAN DFPT Γ-point phonons, permittivity and Born charges with their ground state (16 atoms, 72 k-points, 294-point k-mesh for the density and further k-points of its own for the field's response): 4.0 min on 16 vCPUs (AMD EPYC).", "Our DFT code, r²SCAN DFPT Γ-point phonons with their ground state (16 atoms, 250 k-points): 3.8 min on 16 vCPUs (AMD EPYC).", "pydefect, finite-size charge corrections, 13 runs: 2 to 3 s each on 4 vCPUs (AMD EPYC), summing to 31 s.", "Its runs, timed or not, include those on the perfect crystal, and any on an element, but not those behind its hull of competing phases."]}}